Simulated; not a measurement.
{"formula": "Ce2CoGa9Ge2", "space_group": "P4/nmm", "property": "relaxed structure and formation energy", "method": {"name": "r²SCAN", "program": "dft", "known_error": "On alloys and other crystals with few anions or none in our tests, it missed measured formation enthalpies by 0.05 eV per atom and volumes by 1.5% on average. Its competing phases and elements may have used any of our builds."}, "notes": ["In our tests the cohesive energies of 22 transition metals missed by 0.4 eV per atom on average, and a compound carries its elements' errors in proportion.", "The states at the Fermi level are averaged over about 0.1 eV.", "A label such as Ga1 counts that element's sites, in the structure's order.", "Our list of phases has no other structure of this formula, so none was compared.", "r²SCAN leaves the 4f electron of trivalent Ce at the Fermi level, which can make an insulator a metal. A partly filled 4f shell has several states in r²SCAN, and a calculation can end in one that is up to 0.1 eV per atom above the lowest. r²SCAN puts the magnetic metals Cr, Fe and Co too low in energy beside many of their compounds, so one that has been made can seem unstable, most of all where that element is among its competing phases. In our tests, the formation energies of CoSb, Co₂P, Zr₂Co, HfCo₂, FeGe, FeSi and Cr₃Si lay about 0.1 to 0.2 eV per atom above measured ones, but those of Pt's alloys with Cr or Fe (CrPt₃, FePt, FePt₃ and Fe₃Pt) lay about as far below.", "r²SCAN can give a metal moments that are too large, or that the real one lacks, and can choose the wrong order.", "The moment on Ce is the spin alone, without the orbital moment, which opposes the spin and is usually larger."], "structure": {"origin_choice": 2, "cell": {"a": 5.937, "c": 14.895}, "sites": [["Ce", "4f", 0.75, 0.25, 0.2449], ["Co", "2a", 0.75, 0.25, 0], ["Ga", "2c", 0.25, 0.25, 0.3472], ["Ga", "8j", 0.0141, 0.0141, 0.9151], ["Ga", "8j", 0.0297, 0.0297, 0.5838], ["Ge", "2c", 0.25, 0.25, 0.1829], ["Ge", "2c", 0.25, 0.25, 0.7689]], "relaxed_in": "r²SCAN", "before_relaxation": {"source": "a measured one from the Crystallography Open Database", "space_group": "P4/nmm", "origin_choice": 2, "cell": {"a": 5.958, "c": 15.014}, "sites": [["Ce", "4f", 0.75, 0.25, 0.2529], ["Co", "2a", 0.75, 0.25, 0], ["Ga", "2c", 0.25, 0.25, 0.3529], ["Ga", "8j", 0.0103, 0.0103, 0.9149], ["Ga", "8j", 0.0362, 0.0362, 0.581], ["Ge", "2c", 0.25, 0.25, 0.1871], ["Ge", "2c", 0.25, 0.25, 0.7885]]}}, "values": {"formation_energy_eV_per_atom": -0.383, "energy_above_hull_meV_per_atom": 40, "cohesive_energy_eV_per_atom": 3.67, "band_gap_eV": 0.0, "states_at_fermi_level_per_eV_per_atom": 0.53, "unenhanced_sommerfeld_coefficient_mJ_per_K2_per_mol_of_atoms": 1.24, "density_g_per_cm3": 7.03, "volume_Å3_per_atom": 18.75, "magnetic_order": "antiferromagnetic", "kind_of_order_is_decided_in_this_method": true, "net_moment_μB_per_formula_unit": 0.0, "dimensions_of_bonding": 3, "is_polar": false, "nearest_neighbours_Å": {"Co–Ga": 2.45, "Ga–Ge": 2.45, "Ga–Ga": 2.54, "Ce–Ge": 2.98}, "neighbours": {"Ce": "4 Ge (2 at 2.98 and 2 at 3.11 Å) and 10 Ga (4 at 3.18, 4 at 3.31 and 2 at 3.34 Å)", "Co": "8 Ga at 2.45 Å [cube]", "Ga1": "1 Ge at 2.45 Å, 4 Ga at 2.56 Å and 4 Ce at 3.34 Å", "Ga2": "2 Co at 2.45 Å, 5 Ga (1 at 2.54, 2 at 2.80 and 2 at 3.14 Å), 2 Ge at 2.65 and 2.94 Å and 2 Ce at 3.18 Å", "Ga3": "4 Ga (1 at 2.54, 1 at 2.56 and 2 at 2.62 Å), 2 Ce at 3.31 Å and 1 Ge at 3.32 Å", "Ge1": "5 Ga (1 at 2.45 and 4 at 2.65 Å) and 4 Ce at 3.11 Å", "Ge2": "4 Ga at 2.94 Å and 4 Ce at 2.98 Å"}, "shortest_distances_of_other_pairs_Å": {"Ce–Co": 3.65}, "lowest_mixture_of_other_formulas": [{"formula": "Ce2CoGa10", "space_group": "I4/mmm", "share_of_atoms": 0.825, "formation_energy_eV_per_atom": -0.465, "structure_is_by_analogy": true}, {"formula": "Ge", "share_of_atoms": 0.111}, {"formula": "CeCoGe3", "space_group": "I4mm", "share_of_atoms": 0.04, "formation_energy_eV_per_atom": -0.544, "structure_is_from": "the Materials Project"}, {"formula": "CeGaGe", "space_group": "Cm", "share_of_atoms": 0.024, "formation_energy_eV_per_atom": -0.776, "structure_is_from": "the Materials Project"}], "energy_above_that_mixture_meV_per_atom": 40}, "measured": ["Measured at 173 K: a = 5.958 Å and c = 15.014 Å (Zhuravleva and Kanatzidis, Inorganic Chemistry, 2008; COD 4306153). The relaxed volume is 1.5% smaller. In the measured cell, the relaxed fractional coordinates put every atom within 0.30 Å of its measured place. One Ge atom's 4 nearest Ga in the measured crystal lie at a mean of 2.77 Å, and in the relaxed one the same atoms lie at a mean of 2.94 Å. One Ce atom's nearest Co in the measured crystal lies at 3.80 Å, and in the relaxed one those two lie 3.65 Å apart. Either the calculation or the measurement may be at fault, since published coordinates are often much less sure than the cell.", "Measured: volume 19.04 Å³/atom (173 K, diffraction)."], "notes_on_the_results": {"notes": ["DFT reaches this structure both by itself and after a learned potential has taken the relaxation's first steps. No distortion of lower symmetry was looked for, except any that an order of spins or orbitals brings, so the crystal may be unstable against one.", "The hull is built from a list of measured and predicted phases of these elements, in the same method. Most of those were relaxed by a learned potential and then loosely by DFT, which in a few left the potential's cell as it was. Where a further search of such a phase's structure and magnetic order ended lower and lowers the hull, that result counts.", "The formation energy is relative to fcc Ce, ferromagnetic fcc Co (lower in r²SCAN than its usual form), α-Ga and diamond Ge.", "The relaxed crystal is itself among the listed phases, one from the Materials Project, and the Materials Project or the COD lists a sample in its space group."]}, "run_times": {"relaxation_and_ground_state": ["r²SCAN single point, 8 runs (28 atoms): from 75 s (72 k-points, light settings) to 25 min (72 k-points, spin-polarised, light settings) on 4 vCPUs, summing to 66 min.", "r²SCAN single point, 8 runs (spin-polarised): from 90 s (28 atoms, 72 k-points, light settings) to 24 min (56 atoms, 36 k-points, light settings) on 16 vCPUs (AMD EPYC), summing to 63 min.", "r²SCAN single point, 2 runs (56 atoms, 36 k-points, spin-polarised, light settings): 16 to 44 s each on one H100 GPU.", "r²SCAN single point (56 atoms, 98 k-points, spin-polarised): 83 min on 32 vCPUs (Intel Xeon).", "r²SCAN relaxation (28 atoms, 100 k-points, spin-polarised, 9 steps): 59 min on 4 vCPUs (Intel Xeon Platinum 8259CL).", "r²SCAN relaxation (28 atoms, 32 k-points, spin-polarised, 8 steps): 30 s on one H100 GPU.", "r²SCAN relaxation (56 atoms, 98 k-points, spin-polarised, 4 steps): 41 min on 16 vCPUs (AMD EPYC).", "r²SCAN single point, with its SCF unconverged (56 atoms, 98 k-points, spin-polarised): 43 min on 16 vCPUs (AMD EPYC).", "r²SCAN single point with band energies (56 atoms, 98 k-points, bands at 40 k-points, spin-polarised): 28 min on 16 vCPUs (AMD EPYC).", "Together these used 99 vCPU-hours and 91 s of an H100."]}}